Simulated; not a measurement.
{"formula": "Y4FeIn", "space_group": "C2/c", "property": "magnetic ground state among collinear orders", "method": {"name": "r²SCAN", "program": "dft", "known_error": "On metals of V to Ni other than oxides and halides in our tests, it told rightly whether a magnet has a net moment or is an antiferromagnet in 82 of 96, made strong magnets' net moments 14% too large on average, and gave moments to 13 of 22 that have no magnetic order. Its competing phases and elements may have used any of our builds. Put on one zero, their energies agreed within 0.13 meV per atom in nine of ten, but about one magnetic run in fifty ended in another state."}, "notes": ["The moments are spins alone, and a site's is that within a sphere whose radius is about 0.4 of its atom's shortest bond.", "A label such as Y1 counts that element's sites, in the structure's order.", "r²SCAN puts the magnetic metals Cr, Fe and Co too low in energy beside many of their compounds, so one that has been made can seem unstable, most of all where that element is among its competing phases.", "Plain r²SCAN's moments in the antiferromagnetic metals that we tested were about right where the measured ones are large, but 1 to 2 μB too high where those are about 2 μB or less. Plain r²SCAN also gives moments, small or large, to many metals that have no magnetic order."], "caution": "Some of these results are doubtful; see the notes after them.", "structure": {"cell": {"a": 8.787, "b": 13.256, "c": 6.054, "beta": 108.88}, "sites": [["Y", "8f", 0.1078, 0.1716, 0.0533], ["Y", "8f", 0.2166, 0.4255, 0.3753], ["Fe", "4e", 0, 0.0005, 0.25], ["In", "4e", 0, 0.6268, 0.25]], "relaxed_in": "r²SCAN", "starting_structure": "a calculated one from the Alexandria database"}, "values": {"magnetic_order": "antiferromagnetic", "kind_of_order_is_decided_in_this_method": true, "net_moment_μB_per_formula_unit": 0.0, "site_moments_μB": {"Y1": [0.24, -0.24], "Y2": [0.29, -0.29], "Fe": [2.48, -2.48]}, "list_of_orders": [{"order": "the ground state's order (spins opposed in none of the Fe–Fe pairs at 3.01 Å and all at 8.00 Å)", "energy_meV_per_magnetic_atom": -53}, {"order": "spins opposed in none of the Fe–Fe pairs at 3.01 Å and half at 8.00 Å", "energy_meV_per_magnetic_atom": -34}, {"order": "parallel spins on Fe", "energy_meV_per_magnetic_atom": 0}, {"order": "spins opposed in half of the Fe–Fe pairs at 3.01 Å and all at 8.00 Å", "energy_meV_per_magnetic_atom": 77}, {"order": "spins opposed in all of the Fe–Fe pairs at 3.01 Å and none at 8.00 Å", "energy_meV_per_magnetic_atom": 98}]}, "ground_state": {"method": "r²SCAN", "program": "dft", "energy_above_hull_meV_per_atom": 95}, "notes_on_the_results": {"notes": ["By their coarse meshes of k-points, the list's energies can be several meV off.", "Spins are parallel out to 6.05 Å, and opposed in all of the Fe–Fe pairs at 7.95 Å and in all at 7.98 Å. The spins form alternating (010) layers, 6.6 Å apart.", "This is the lowest state found from 11 collinear starts. The list's distances and energies, per Fe, are from rougher runs with fewer k-points, on the structure relaxed from parallel spins. With the two compared states relaxed and with the full k-points, this state lies 54 meV per Fe below the state whose large Fe spins are parallel. The list leaves out further states, from +78 up."]}}